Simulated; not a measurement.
{"property": "binding energies and charge levels of a defect pair", "host": "bulk hexagonal BN", "formula": "BN", "space_group": "P6_3/mmc", "defect": "B on a site of N next to Be on a site of B", "symbol": "B_N–Be_B", "method": "The defects' values and the gaps are calculated by DFT, and not measured. The main ones are the hybrid HSE06's, with PBE0's and r²SCAN's beside them where those were obtained. The program is the DFT code, a plane-wave PAW code, at 420 eV, with one mean-value k-point in each supercell. In every functional the cell is held at the measured lattice, and the host's sites and the distances between them are r²SCAN's. At each charge r²SCAN relaxed many starts in the small cell (sites, bonds made or broken, spins and random moves), and the best of those in the main cell. HSE06 then relaxed the best few at the charges that might be stable, with further starts where a carrier might settle on one atom. PBE0, whose gap is wider, relaxed HSE06's lowest states again. Charged cells have Kumagai and Oba's correction (Phys. Rev. B 89, 195205), by our own code, with the static permittivity. Band edges are the perfect crystal's in the same functional, a hybrid's from a coarse mesh plus r²SCAN's change to a fine one, and they aren't shifted to the measured gap. As a check of the size, r²SCAN's lowest structures were relaxed again in the large cell. There is no spin–orbit coupling, dispersion term or vibrational energy. Each run's spin is collinear and fixed. Open shells with no net spin were tried only on dangling bonds in a covalent crystal, or where some moments had turned over by themselves. Holes on separate anions were mostly tried only with parallel spins, so their net spin is undecided.", "known_error": "Against 60 measured levels of pairs, most of them in Si and none a deep one in an oxide, this method's HSE06 missed by 0.09 eV on average and by at most 0.42, so close levels or spins may be in the wrong order, and 14 of the 60 came out metastable or at or beyond a band's edge. Against 18 measured binding energies HSE06 missed by 0.21 eV on average and by at most 0.74, nearly always binding too strongly. Other functionals' values weren't checked against measurements. Levels in wide-gap oxides and nitrides are probably less sure, since they move with the share of exact exchange. The large cell moved about 95% of r²SCAN's levels and bindings by 0.09 eV or less, though it tends to move a layered host's further. Searching 61 defects again, with three times the random moves, found a lower state in HSE06 for 5 of them, by 0.2 to 0.5 eV, and at 7 of 183 stable charges.", "definitions": "The two parts are nearest neighbours of their kinds of site, and an interstitial lies beside its partner or on an atom beside it. A binding energy is the separate parts' energy less the pair's, so it's positive where they attract. At a fixed charge the parts share it in the cheapest way that their counted states allow, which may leave a hole (h⁺) or an electron (e⁻) to the crystal. At a given Fermi level each has its own stable charge, and electrons come and go at that level. A neutral defect is the lowest of its neutral state and its charged ones with their carriers given to the crystal, at the band's edge or self-trapped. Each charge has the lowest sites, shape and spin that were found for it, so a level may join states on unlike sites. Levels are thermodynamic. Stable charges, structures and unlabelled values are HSE06's. A level at or just beyond an edge is of a localised state, and may lie inside the real gap, above all where HSE06's is too narrow. Another functional's values are for the same charges, from its own valence band, and may lie outside its own gap. They're left out where no such state was obtained in it, or its lowest isn't counted. A state isn't counted if a carrier has over 30% of its weight spread on the far half of the atoms, so shallow, hydrogen-like levels are missing, and such a donor or acceptor shows as charged across the gap. Nor is one in which the host breaks down at an extreme charge, by joining its anions with more holes than the parts bring or by further atoms leaving their sites, though most that have a milder charge's shape do count, as do most pairs with v_O at +2. Such states weren't searched in full. A state's energy is its cell's less the perfect cell's, with its electrons exchanged at the valence band's top and no reservoir for its atoms. Its nearest atoms are in Å from its middle. An atom's moment is the spin in its share of the cell, which can be a neighbour's dangling bond's. A small v is a vacancy.", "notes_with_values_in_HSE06_unless_they_name_another_method": ["Some of these results are doubtful; see the notes after them."], "band_gap_eV": {"HSE06": 5.55, "PBE0": 6.3, "r2SCAN": 4.79}, "binding_energies": {"at_fixed_charge": [{"reaction": "B_N(+1) + Be_B(0) + 2 h⁺ → B_N–Be_B(+3)", "binding_eV": {"HSE06": 5.9}}, {"reaction": "B_N(+1) + Be_B(0) → B_N–Be_B(+1)", "binding_eV": {"HSE06": 3.46, "PBE0": 3.49, "r2SCAN": 3.11, "r2SCAN_in_the_large_cell": 3.27}}, {"reaction": "B_N(0) + Be_B(0) → B_N–Be_B(0)", "binding_eV": {"HSE06": 2.22, "PBE0": 2.23, "r2SCAN": 2.11, "r2SCAN_in_the_large_cell": 2.08}}, {"reaction": "B_N(0) + Be_B(-1) → B_N–Be_B(-1)", "binding_eV": {"HSE06": -0.03, "PBE0": -0.04, "r2SCAN": 0.13, "r2SCAN_in_the_large_cell": 0.21}}, {"reaction": "B_N(-1) + Be_B(-1) → B_N–Be_B(-2)", "binding_eV": {"HSE06": -1.02, "PBE0": -1.03, "r2SCAN": -0.92, "r2SCAN_in_the_large_cell": -0.86}}], "by_fermi_level_in_HSE06": [{"fermi_level": "the valence band's top", "reaction": "B_N(+1) + Be_B(0) → B_N–Be_B(+3) + 2 e⁻", "binding_eV": {"HSE06": 5.9}}, {"fermi_level": "mid-gap", "reaction": "B_N(0) + Be_B(-1) → B_N–Be_B(0) + e⁻", "binding_eV": {"HSE06": 0.13}}, {"fermi_level": "the conduction band's bottom", "reaction": "B_N(-2) + Be_B(-1) → B_N–Be_B(-2) + e⁻", "binding_eV": {"HSE06": -1.93}}], "between_neutral_defects_in_HSE06": {"binding_eV": {"HSE06": 2.22}, "with_their_carriers_in_the_crystal": []}}, "stable_charges_in_HSE06": [3, 1, 0, -1, -2], "charge_transition_levels": [{"transition": "(+3/+1)", "above_valence_band_eV": {"HSE06": 1.22, "PBE0": 1.59, "r2SCAN": 0.67, "r2SCAN_in_the_large_cell": 0.58}, "below_conduction_band_in_HSE06_eV": 4.33}, {"transition": "(+1/0)", "above_valence_band_eV": {"HSE06": 1.83, "PBE0": 2.21, "r2SCAN": 1.27, "r2SCAN_in_the_large_cell": 1.44}, "below_conduction_band_in_HSE06_eV": 3.72}, {"transition": "(0/-1)", "above_valence_band_eV": {"HSE06": 2.93, "PBE0": 3.31, "r2SCAN": 2.43, "r2SCAN_in_the_large_cell": 2.42}, "below_conduction_band_in_HSE06_eV": 2.62}, {"transition": "(-1/-2)", "above_valence_band_eV": {"HSE06": 4.37, "PBE0": 4.74, "r2SCAN": 3.79, "r2SCAN_in_the_large_cell": 3.85}, "below_conduction_band_in_HSE06_eV": 1.19}], "levels_of_metastable_charges_between": [{"transition": "(+3/+2)", "above_valence_band_eV": {"HSE06": 1.41, "r2SCAN": 0.82}, "below_conduction_band_in_HSE06_eV": 4.14}, {"transition": "(+2/+1)", "above_valence_band_eV": {"HSE06": 1.03, "r2SCAN": 0.51}, "below_conduction_band_in_HSE06_eV": 4.52}], "parts_alone": {"B_N": {"stable_charges_in_HSE06": [1, 0, -1, -2], "charge_transition_levels": [{"transition": "(+1/0)", "above_valence_band_eV": {"HSE06": 0.59, "PBE0": 0.96, "r2SCAN": 0.28, "r2SCAN_in_the_large_cell": 0.26}, "below_conduction_band_in_HSE06_eV": 4.96}, {"transition": "(0/-1)", "above_valence_band_eV": {"HSE06": 3.37, "PBE0": 3.75, "r2SCAN": 2.74, "r2SCAN_in_the_large_cell": 2.78}, "below_conduction_band_in_HSE06_eV": 2.18}, {"transition": "(-1/-2)", "above_valence_band_eV": {"HSE06": 4.65, "PBE0": 5.03, "r2SCAN": 4.09, "r2SCAN_in_the_large_cell": 4.06}, "below_conduction_band_in_HSE06_eV": 0.9}]}, "Be_B": {"stable_charges_in_HSE06": [0, -1], "charge_transition_levels": [{"transition": "(0/-1)", "above_valence_band_eV": {"HSE06": 0.69, "PBE0": 1.04, "r2SCAN": 0.45, "r2SCAN_in_the_large_cell": 0.55}, "below_conduction_band_in_HSE06_eV": 4.87}]}}, "states": [{"method": "HSE06", "charge": 3, "stable_for_fermi_levels_eV": [0.0, 1.22], "net_spin_μB": 0, "structure": "One B lies between the sites, with 3 N at 1.50 to 1.54 Å and 1 Be at 2.00 Å. One Be lies 0.97 Å from a 3-fold site of B, with 3 N at 1.73 to 1.78 Å and 1 B at 2.00 Å. A 3-fold site of N is empty, 2.01 Å from the B and 1.75 Å from the Be. Those two atoms are 2.00 Å apart.", "energy_eV": {"HSE06": 295.467}, "of_which_Kumagai_Oba_correction_eV": 2.976, "nearest_atoms": ["B 0.00 -0.67 -1.00", "Be 0.00 -0.39 0.98", "B -1.19 1.85 0.02", "B 1.19 1.85 0.02", "N -1.19 -1.05 -0.17", "N 1.19 -1.05 -0.17", "N 0.00 -0.42 -2.52", "N 0.00 -0.39 2.71"]}, {"method": "HSE06", "charge": 2, "stable_for_fermi_levels_eV": null, "net_spin_μB": 1, "structure": "One B lies between the sites, with 3 N at 1.55 to 1.61 Å and 1 Be at 1.95 Å. One Be lies 0.89 Å from a 3-fold site of B, with 3 N at 1.79 to 1.82 Å and 1 B at 1.95 Å. A 3-fold site of N is empty, 1.88 Å from the B and 1.56 Å from the Be. Those two atoms are 1.95 Å apart. Its largest moments, in μB, are 0.49 on B.", "energy_eV": {"HSE06": 296.877}, "of_which_Kumagai_Oba_correction_eV": 1.327}, {"method": "HSE06", "charge": 1, "stable_for_fermi_levels_eV": [1.22, 1.83], "net_spin_μB": 0, "structure": "One B lies between the sites, with 1 N at 1.68 Å and 3 B at 1.73 to 2.18 Å. One Be lies between the sites, with 3 N at 1.58 to 1.91 Å. A 3-fold site of B is empty, 1.46 Å from the B and 1.06 Å from the Be. A 3-fold site of N is empty, 1.18 Å from the B and 2.13 Å from the Be. The two empty sites are 1.45 Å apart. Those two atoms are 2.50 Å apart.", "energy_eV": {"HSE06": 297.909}, "of_which_Kumagai_Oba_correction_eV": 0.351, "nearest_atoms": ["B 0.43 -0.24 -1.06", "Be -0.83 0.47 0.99", "B 0.47 -1.84 -0.41", "B 1.85 0.53 -0.43", "N -1.95 -0.42 0.33", "N -0.60 1.88 0.31", "N -0.31 0.17 -2.51", "N -0.42 0.23 2.84"], "next_state_found": {"method": "HSE06", "higher_by_eV": {"HSE06": 0.07}, "net_spin_μB": 0, "structure": "One B lies 0.63 Å from a 3-fold site of N, with 1 N at 1.61 Å, 2 B at 1.66 to 1.93 Å and 1 Be at 1.88 Å. One Be lies between the sites, with 3 N at 1.55 to 1.79 Å and 1 B at 1.88 Å. A 3-fold site of B is empty, 1.04 Å from the B and 1.25 Å from the Be. Those two atoms are 1.88 Å apart."}}, {"method": "HSE06", "charge": 0, "stable_for_fermi_levels_eV": [1.83, 2.93], "net_spin_μB": 1, "structure": "One B lies 0.36 Å from a 3-fold site of N, with 2 B at 1.59 Å. One Be lies between the sites, with 3 N at 1.59 to 1.92 Å. A 3-fold site of B is empty, 1.51 Å from the B and 1.04 Å from the Be. Those two atoms are 2.16 Å apart. Its largest moments, in μB, are 0.54 on B.", "energy_eV": {"HSE06": 299.743}, "of_which_Kumagai_Oba_correction_eV": 0, "nearest_atoms": ["B 0.00 1.04 0.58", "Be 0.00 -0.62 -0.80", "N -1.34 -1.14 -0.12", "N 1.34 -1.14 -0.12", "B -1.41 1.72 0.31", "B 1.41 1.72 0.31", "N 0.00 -0.43 -2.71"], "next_state_found": {"method": "HSE06", "higher_by_eV": {"HSE06": 0.2}, "net_spin_μB": 1, "structure": "One B lies between the sites, with 3 B at 1.69 to 1.99 Å, 1 N at 1.75 Å and 1 Be at 1.97 Å. One Be lies 0.37 Å from a 3-fold site of B, with 2 N at 1.54 Å and 1 B at 1.97 Å. A 3-fold site of N is empty, 1.27 Å from the B and 1.79 Å from the Be. Those two atoms are 1.97 Å apart. Its largest moments, in μB, are 0.43 on B and 0.15 on Be."}}, {"method": "HSE06", "charge": -1, "stable_for_fermi_levels_eV": [2.93, 4.37], "net_spin_μB": 0, "structure": "One B lies between the sites, with 3 B at 1.63 to 1.84 Å and 1 Be at 2.07 Å. One Be lies on a 3-fold site of B, with 2 N at 1.55 Å and 1 B at 2.07 Å. A 3-fold site of N is empty, 1.01 Å from the B and 1.52 Å from the Be. Those two atoms are 2.07 Å apart.", "energy_eV": {"HSE06": 302.676}, "of_which_Kumagai_Oba_correction_eV": 0.302, "nearest_atoms": ["B 0.00 0.58 0.77", "Be 0.00 -1.04 -0.53", "B -1.38 1.04 0.05", "B 1.39 1.04 0.05", "N -1.34 -1.80 -0.40", "N 1.34 -1.80 -0.40", "B 0.00 0.52 2.61"], "next_state_found": {"method": "HSE06", "higher_by_eV": {"HSE06": 0.03}, "net_spin_μB": 0, "structure": "One B lies 0.83 Å from a 3-fold site of N, with 3 B at 1.61 to 1.90 Å and 1 Be at 1.90 Å. One Be lies between the sites, with 3 N at 1.62 to 1.82 Å and 2 B at 1.90 to 2.14 Å. A 3-fold site of B is empty, 1.88 Å from the B and 1.22 Å from the Be. Those two atoms are 1.90 Å apart."}}, {"method": "HSE06", "charge": -2, "stable_for_fermi_levels_eV": [4.37, 5.55], "net_spin_μB": 1, "structure": "One B lies between the sites, with 3 B at 1.62 to 1.80 Å and 1 Be at 1.84 Å. One Be lies on a 3-fold site of B, with 2 N at 1.56 Å and 1 B at 1.84 Å. A 3-fold site of N is empty, 1.05 Å from the B and 1.42 Å from the Be. Those two atoms are 1.84 Å apart. Its largest moments, in μB, are 0.49 on B and 0.22 on Be.", "energy_eV": {"HSE06": 307.041}, "of_which_Kumagai_Oba_correction_eV": 1.332, "nearest_atoms": ["B 0.00 0.59 0.65", "Be 0.00 -1.00 -0.27", "B -1.33 1.14 -0.09", "B 1.33 1.14 -0.09", "N -1.34 -1.78 -0.46", "N 1.34 -1.78 -0.46", "B 0.00 0.43 2.45"]}, {"method": "HSE06", "charge": -3, "stable_for_fermi_levels_eV": null, "net_spin_μB": 0, "structure": "One B lies between the sites, with 3 B at 1.59 to 1.76 Å and 1 Be at 1.81 Å. One Be lies 0.43 Å from a 3-fold site of B, with 2 N at 1.59 Å and 1 B at 1.81 Å. A 3-fold site of N is empty, 1.21 Å from the B and 1.27 Å from the Be. Those two atoms are 1.81 Å apart.", "energy_eV": {"HSE06": 313.062}, "of_which_Kumagai_Oba_correction_eV": 2.958}], "search": {"charges_tried": [-5, -4, -3, -2, -1, 0, 1, 2, 3, 4, 5], "r2SCAN_relaxations_in_the_small_cell": 482, "r2SCAN_relaxations_in_the_main_cell": 54, "HSE06_relaxations": 23}, "host_crystal": {"lattice": "measured (Wyckoff, Crystal Structures, volume 1, 1963), with the atoms relaxed in r²SCAN", "primitive_cell_Å": ["2.5040 0.0000 0.0000", "-1.2520 2.1685 0.0000", "0.0000 0.0000 6.6610"], "atoms_Å": ["B 0.0000 1.4457 1.6652", "B 1.2520 0.7228 4.9958", "N 0.0000 1.4457 4.9958", "N 1.2520 0.7228 1.6652"], "static_permittivity_in_r2SCAN_xx_yy_zz": [6.2, 6.2, 3.1], "supercells": {"small": {"atoms": 96, "nearest_image_Å": 10}, "main": {"atoms": 168, "nearest_image_Å": 12.8, "matrix": [[-2, 3, -1], [-2, 3, 1], [5, 3, -1]], "k_point": [0.23, 0.27, 0.25]}, "large": {"atoms": 344, "nearest_image_Å": 15.9}}}, "notes_on_the_results": {"notes_with_values_in_HSE06_unless_they_name_another_method": ["B_N–Be_B(+3) has a charge correction of 3.0 eV, so its energy is less sure.", "B_N–Be_B(+1) has moved even the far atoms by 0.2 Å, so its energy may depend on the cell.", "B_N(+1) has moved even the far atoms by 0.3 Å, so its energy may depend on the cell.", "B_N(+2) has a state in which atoms of the host have joined or left their sites to take the further holes, which isn't counted. It would lie under the less positive charges for a Fermi level below 0.08 eV."]}, "run_times": ["search of many r²SCAN relaxations, four at a time, in the small cell, 15 runs (96 atoms): 512 to 1,548 s each on 16 vCPUs (AMD EPYC, Intel Xeon).", "r²SCAN relaxation, in the main cell, 55 runs: 36 to 147 s each on 8 vCPUs (AMD EPYC, Intel Xeon).", "HSE06 band edges, in the primitive cell (4 atoms): 6 s on 32 vCPUs (AMD EPYC).", "r²SCAN band edges, in the primitive cell, 2 runs (4 atoms): 7 s each on 32 vCPUs (AMD EPYC).", "HSE06 relaxation, in the main cell, 24 runs: 5 to 17 s each on one H100.", "r²SCAN relaxation, in the large cell, 7 runs: 4 to 8 s each on one H100.", "PBE0 relaxation, in the main cell, 7 runs: 4 to 6 s each on one H100.", "PBE0 band edges, in the primitive cell (4 atoms): 7 s on 32 vCPUs (AMD EPYC)."]}